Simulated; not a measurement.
{"formula": "CaLaMg4Ir2", "space_group": "Amm2", "property": "relaxed structure and formation energy", "method": {"name": "r²SCAN", "program": "our DFT code", "known_error": "On alloys and other crystals with few anions or none in our tests, it missed measured formation enthalpies by 0.05 eV per atom and volumes by 1.5% on average. Its competing phases and elements may have used any of our builds. Put on one zero, their energies agreed within 0.13 meV per atom in nine of ten, but about one magnetic run in fifty ended in another state."}, "notes": ["A learned potential took the relaxation's first steps, and DFT finished it. No distortion of lower symmetry was looked for, except any that an order of spins or orbitals brings, so the crystal may be unstable against one.", "The values with spin–orbit coupling rest on a further run, with no atom moved. All the others leave it out. In our tests on six compounds, our DFT code and VASP differed by 0.01 eV per atom on average in the coupling's effect on the formation energy.", "The hull is built from a list of measured and predicted phases of these elements, in the same method. Most of those were relaxed by a learned potential and then loosely by DFT, which in a few left the potential's cell as it was.", "In our tests the cohesive energies of 22 transition metals missed by 0.4 eV per atom on average, and a compound carries its elements' errors in proportion.", "The states at the Fermi level are averaged over about 0.1 eV.", "A label such as Mg1 counts that element's sites, in the structure's order.", "Our list of phases has no other structure of this formula, so none was compared."], "values": {"formation_energy_eV_per_atom": -0.431, "energy_above_hull_meV_per_atom": 21, "cohesive_energy_eV_per_atom": 3.82, "band_gap_eV": 0.0, "states_at_fermi_level_per_eV_per_atom": 0.49, "unenhanced_sommerfeld_coefficient_mJ_per_K2_per_mol_of_atoms": 1.15, "density_g_per_cm3": 6.08, "volume_Å3_per_atom": 22.56, "magnetic_order": "none", "formation_energy_with_spin_orbit_eV_per_atom": -0.413, "band_gap_with_spin_orbit_eV": 0.0, "states_at_fermi_level_with_spin_orbit_per_eV_per_atom": 0.5, "dimensions_of_bonding": 3, "is_polar": true, "nearest_neighbours_Å": {"Mg–Ir": 2.71, "Ca–Ir": 2.96, "La–Ir": 2.99}, "neighbours": {"Ca": "3 Ir (1 at 2.96 and 2 at 3.05 Å) and 10 Mg (2 at 3.27, 4 at 3.44 and 4 at 3.47 Å)", "La": "3 Ir (1 at 2.99 and 2 at 3.03 Å) and 10 Mg (2 at 3.31, 4 at 3.50 and 4 at 3.54 Å)", "Mg1": "3 Ir (2 at 2.71 and 1 at 2.81 Å), 4 Mg (2 at 2.95, 1 at 3.02 and 1 at 3.50 Å), 3 Ca (1 at 3.27 and 2 at 3.44 Å) and 2 La at 3.54 Å", "Mg2": "3 Ir (1 at 2.72 and 2 at 2.77 Å), 4 Mg (2 at 2.95, 1 at 3.23 and 1 at 3.50 Å), 3 La (1 at 3.31 and 2 at 3.50 Å) and 2 Ca at 3.47 Å", "Ir1": "6 Mg (4 at 2.71 and 2 at 2.72 Å) and 3 Ca (1 at 2.96 and 2 at 3.05 Å)", "Ir2": "6 Mg (4 at 2.77 and 2 at 2.81 Å) and 3 La (1 at 2.99 and 2 at 3.03 Å)"}, "lowest_mixture_of_other_formulas": [{"formula": "CaMg2Ir", "space_group": "Pnma", "share_of_atoms": 0.42, "formation_energy_eV_per_atom": -0.392, "structure_is_by_analogy": true}, {"formula": "LaMgIr", "space_group": "Pnma", "share_of_atoms": 0.375, "formation_energy_eV_per_atom": -0.655, "structure_is_from": "Alexandria"}, {"formula": "Mg44Ir7", "space_group": "F-43m", "share_of_atoms": 0.145, "formation_energy_eV_per_atom": -0.228, "structure_is_from": "the Materials Project"}, {"formula": "CaMg2", "space_group": "P6_3/mmc", "share_of_atoms": 0.06, "formation_energy_eV_per_atom": -0.131, "structure_is_from": "the Materials Project"}], "energy_above_that_mixture_meV_per_atom": 21}, "structure": {"cell": {"a": 8.236, "b": 4.264, "c": 10.278}, "sites": [["Ca", "2a", 0, 0, 0], ["La", "2b", 0.5, 0, 0.1112], ["Mg", "4c", 0.1832, 0, 0.7182], ["Mg", "4c", 0.3042, 0, 0.3919], ["Ir", "2a", 0, 0, 0.2878], ["Ir", "2b", 0.5, 0, 0.8201]], "relaxed_in": "r²SCAN", "before_relaxation": {"source": "a calculated one from the Open Quantum Materials Database", "space_group": "Amm2", "cell": {"a": 8.252, "b": 4.284, "c": 10.301}, "sites": [["Ca", "2a", 0, 0, 0], ["La", "2b", 0.5, 0, 0.1148], ["Mg", "4c", 0.1844, 0, 0.718], ["Mg", "4c", 0.3033, 0, 0.3967], ["Ir", "2a", 0, 0, 0.2882], ["Ir", "2b", 0.5, 0, 0.824]]}}, "notes_on_the_results": {"notes": ["The formation energy is relative to fcc Ca, double hcp La, hcp Mg and fcc Ir.", "No lower state came from starting with parallel or opposed spins."]}, "run_times": {"relaxation_and_ground_state": ["The learned potential PET-MAD, first guess at the structure, which DFT may not use (8 atoms): 14 s on 4 vCPUs (AMD EPYC).", "Our DFT code, r²SCAN single point, 8 runs (8 atoms): from 12 s (240 k-points, light settings) to 45 s (240 k-points, spin-polarised, light settings) on 4 vCPUs (AMD EPYC), summing to 3.5 min.", "Our DFT code, r²SCAN single point, 4 runs (16 atoms, spin-polarised, light settings): from 15 s (120 k-points) to 19 s (128 k-points) on 16 vCPUs, summing to 70 s.", "Our DFT code, r²SCAN relaxation (8 atoms, 240 k-points, 5 steps): 12 s on 16 vCPUs (AMD EPYC).", "Our DFT code, r²SCAN single point with band energies (8 atoms, 240 k-points, bands at 204 k-points): 15 s on 16 vCPUs (AMD EPYC).", "Our DFT code, r²SCAN single point with density of states (8 atoms, 108 k-points, 864-point k-mesh for the density of states): 29 s on 4 vCPUs (AMD EPYC).", "Our DFT code, r²SCAN+SOC single point with density of states (8 atoms, 108 k-points, 864-point k-mesh for the density of states): 32 s on 16 vCPUs (AMD EPYC).", "Together these used 51 vCPU-minutes."]}}